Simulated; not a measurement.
{"formula": "GdSBr", "space_group": "P2_1/c", "property": "altermagnetism and spin splitting", "method": {"name": "r²SCAN+rVV10", "program": "dft", "known_error": "Its classing of a given order agreed with a second analysis for all 137 antiferromagnets in our tests, so it is as sure as the calculated order and structure."}, "notes": ["These values belong to the calculated collinear order, which may well not be the real one, and another order would have others.", "In the calculated order, spins are opposed in all of the Gd–Gd pairs at 4.07 Å and in none at 4.23 Å. The real crystal's pattern can be another.", "The remaining notes are on the crystal's structure and ground state.", "The gap in r²SCAN+rVV10 is typically 20 to 30% too narrow, by our tests.", "r²SCAN+rVV10 can choose the wrong magnetic order, or give one to a crystal that really has none."], "caution": "The crystal's structure or ground state is in some doubt; see the notes after the results.", "values": {"is_altermagnet": false, "largest_spin_moment_within_a_sphere_μB": 6.97, "best_other_order_less_best_altermagnet_meV_per_magnetic_atom": -0.5}, "structure": {"cell": {"a": 6.783, "b": 6.93, "c": 6.786, "beta": 99.21}, "sites": [["Gd", "4e", 0.1803, 0.0372, 0.2903], ["S", "4e", 0.0577, 0.7393, 0.5077], ["Br", "4e", 0.4161, 0.117, 0.7126]], "relaxed_in": "r²SCAN+rVV10", "starting_structure": "a calculated one from the Materials Project"}, "ground_state": {"method": "r²SCAN+rVV10", "program": "dft", "energy_above_hull_meV_per_atom": 0, "magnetic_order": "antiferromagnetic", "kind_of_order_is_decided_in_this_method": false}, "notes_on_the_results": {"notes": ["It isn't an altermagnet, since an inversion takes one spin's atoms to the other's, which makes the two spins' bands the same at every k-point. Of the orders that were searched, the best altermagnet lies 0.5 meV per Gd higher. That compares the best order of each sort on the structure and k-points of the search's rougher runs, and so leaves out what each gains by relaxing.", "The remaining notes are on the crystal's structure and ground state.", "The magnetic order is undecided, since the lowest states are too close to rank with confidence."]}}